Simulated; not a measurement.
{"formula": "Yb5O4(SeO3)2Cl3", "space_group": "C2/m", "property": "band gap", "method": {"name": "HSE06, without phonons or spin–orbit coupling", "program": "dft", "known_error": "We have no test on such magnets, and in our tests on 44 magnetic insulators of 3d metals HSE06 missed the measured gap by 0.7 eV on average."}, "notes": ["Whether the gap is direct is judged in the zone of the magnetic cell, which is twice as large as the crystal's primitive cell and folds its bands.", "Spin–orbit coupling, which is left out, splits a partly filled f shell, and may change this gap markedly.", "The remaining notes are on the crystal's structure and ground state.", "r²SCAN binds trivalent Yb too weakly, by about 0.6 eV for each Yb atom beyond its usual error, and divalent YbCl₂ by 0.4, in our tests against measurement. It also puts Yb's filled 4f levels too high, which narrows the gap of a compound of divalent Yb or closes it.", "r²SCAN can choose the wrong magnetic order, or give one to a crystal that really has none."], "caution": "The crystal's structure or ground state is in some doubt; see the notes after the results.", "values": {"band_gap_eV": 3.92, "gap_type": "indirect, but nearly direct", "least_direct_gap_eV": 3.94, "band_gap_with_spin_orbit_eV": null}, "structure": {"cell": {"a": 11.876, "b": 5.374, "c": 9.718, "beta": 91.13}, "sites": [["Yb", "2a", 0, 0, 0], ["Yb", "4i", 0.2874, 0, 0.8961], ["Yb", "4i", 0.4042, 0, 0.2328], ["Se", "4i", 0.0945, 0, 0.3184], ["Cl", "2d", 0, 0.5, 0.5], ["Cl", "4i", 0.1633, 0, 0.6524], ["O", "4i", 0.2317, 0, 0.2943], ["O", "8j", 0.0601, 0.2402, 0.2031], ["O", "8j", 0.1436, 0.2546, 0.9408]], "relaxed_in": "r²SCAN", "starting_structure": "a guess, made by putting other elements into another crystal's structure, and relaxing or resizing it with learned potentials"}, "ground_state": {"method": "r²SCAN", "program": "dft", "energy_above_hull_meV_per_atom": 0, "band_gap_eV": 0.44, "band_gap_with_spin_orbit_eV": 0.33, "magnetic_order": "antiferromagnetic", "kind_of_order_is_decided_in_this_method": false}, "notes_on_the_results": {"notes": ["HSE06 with spin–orbit coupling isn't set up here for magnets. The change that the coupling makes in r²SCAN would leave a gap of 3.81 eV, but what it does to this partly filled shell there needn't hold in HSE06.", "The remaining notes are on the crystal's structure and ground state.", "The magnetic order is undecided, since the lowest states are too close to rank with confidence.", "The gap depends on the order: in r²SCAN and on the same k-points, another state, with a net moment of 1.0 μB per formula unit, has a gap that is 0.09 eV narrower.", "The magnetic order is in doubt, since the runs that ranked the orders may have filled the orbitals differently.", "The ground state's band edges weren't searched for again with spin–orbit coupling, so its gap with that may be too wide."]}, "run_times": {"this_property": ["HSE06 single point with band energies, with its SCF unconverged (40 atoms, 16 k-points, bands at 5 k-points, spin-polarised): 9.2 min on 32 vCPUs (Intel Xeon).", "HSE06 single point with band energies (40 atoms, 16 k-points, bands at 5 k-points, spin-polarised): 40 min on 32 vCPUs (Intel Xeon).", "Together these used 26 vCPU-hours."]}}